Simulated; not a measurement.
{"material": "amorphous SiO₂/largely crystalline HfO₂ with an oxide layer of 50% Ce and 50% Ti", "family": "dipole layers between amorphous silica and largely crystalline hafnia", "design": {"dopant": "Ti", "codopant": "Ce", "share": 50}, "added_cations_1e14_per_cm2": {"Ce": 3.63, "Ti": 3.63}, "method": "Learned potentials made this structure. NEP89 quenched the two films, and PET-MAD relaxed them, and then, with every mass set to 25 u, melted the middle of the stack at 5000 K, held it at 3200 K for 4.5 ps, cooled it to 1400 K in 9 ps and then to 100 K, and relaxed it. r²SCAN at 500 eV (PAW, Γ point, dipole correction) then relaxed it for up to 12 steps, towards 0.12 eV/Å. Atoms tagged 0 stayed where the potentials put them, and those tagged 2 moved as one body. The undoped stacks' and crystalline oxides' values were calculated beforehand in the DFT code, with the same PAW files. A threshold shift is the vacuum step of a blank, which is the same stack with a layer of HfO₂, less this stack's.", "check_against_measurements": "This method missed its check: for six elements, differences between mean shifts were 0.32 V off, where 0.25 was allowed and predicting no change gives 0.44. That supports a large change's direction, and not its size. The other quantities are unchecked. No measured shift was compared for Ce. Measured with Ti alone, in other stacks: about +0.25 V for 1 nm of its oxide (Maeng et al., Applied Physics Letters 96, 082905, 2010).", "limits": "There is no silicon channel, gate metal or fixed charge, and the layer was put at the interface by hand. The potentials have no explicit long-range electrostatics. PET-MAD's energies favour large dipoles more than r²SCAN's do, so it probably exaggerates differences between layers. The slab's free faces can set its gap. The melt's height is fixed by an assumed volume for each oxide, which the added thickness mostly repeats.", "note": "This is one small glass. Its step scatters from glass to glass by 0.6 to 1.2 V, depending on the layer, so only the mean of many is a prediction. A state's shares are as the DFT code divides it among the atoms, and another division would give other shares.", "zero_of_the_shifts": "The blank only adds HfO₂ to HfO₂, which should shift nothing, yet its vacuum step lies 0.26 ± 0.05 V from that of the stack with no layer, for an unknown cause. So the zero of these shifts is unsure by about that much, and those from the blank were mostly more negative than the measured ones.", "threshold_shift_of_all_cells_V": {"mean": -0.348, "standard_error": 0.055, "cells": 124, "mean_from_the_stack_with_no_layer": -0.085}, "r2SCAN": {"vacuum_step_hafnia_less_silica_eV": -1.379, "slab_gap_eV": 1.346, "highest_filled_state_shares": {"O": 0.95, "Si": 0.0, "Hf": 0.05, "Ti": 0.0, "Ce": 0.0}, "lowest_empty_state_shares": {"O": 0.03, "Si": 0.0, "Hf": 0.0, "Ti": 0.0, "Ce": 0.97}, "threshold_shift_V": -0.243, "largest_force_left_eV_per_angstrom": 0.118, "dopants": {"Ce": {"effective_coordination_number": 5.01, "oxygen_bond_angstrom": 2.232, "share_of_its_oxygens_on_Si": 0.26, "share_of_its_oxygens_on_Hf": 0.42}, "Ti": {"effective_coordination_number": 4.32, "oxygen_bond_angstrom": 1.872, "share_of_its_oxygens_on_Si": 0.12, "share_of_its_oxygens_on_Hf": 0.53}}, "Si_O_Si_bridges": 45, "oxygens_on_one_Si": 6, "O_O_bonds": 0}, "structure_from_the_learned_potentials": {"cell_angstrom": [10.5, 10.5, 29.0], "elements": "O Si O Si O O O Si Si Si Si O O O O O O O Si O O O O O O O O Si Si O O O Si Si Si Si O O O O O Si O Si Si O O Si O O O Si Si Si O O Si O O O O O O O O O O Si Si O O Si O O O O Hf O Hf O Hf O O O O O O O Hf O O O O Hf O Hf Hf Hf Hf Hf O O O O O O O O Hf Hf O O O O O O O O Hf Hf O O Hf O Hf O O Hf O Hf O Hf O O Hf O Hf O Hf Hf O Hf O O Ti O O O O O Ti O Ti O O O O O Ce Ce O Ce Ce O O O O Ti", "tags": "111000110111011110001100110111010010110011110001111000000001000001000001122112111111121221121221221122221211112111222112122222222112112122121122111111111111111111111111", "positions_angstrom": [[8.233, 3.984, 11.442], [1.568, 1.347, 12.086], [6.58, 2.725, 9.809], [8.991, 2.382, 6.314], [5.299, 9.043, 7.213], [9.316, 6.219, 5.228], [3.96, 1.589, 15.492], [9.046, 0.377, 11.698], [4.609, 7.704, 7.796], [1.609, 4.366, 11.432], [6.792, 4.113, 10.657], [1.746, 9.631, 9.332], [9.418, 9.768, 7.576], [0.161, 0.689, 11.589], [7.029, 5.368, 9.63], [2.461, 5.539, 12.174], [4.197, 5.334, 9.554], [3.86, 3.095, 8.102], [1.38, 1.75, 6.673], [6.755, 5.609, 5.221], [1.712, 2.96, 12.199], [4.772, 7.836, 9.386], [10.026, 8.776, 5.227], [5.055, 3.831, 5.962], [2.614, 7.426, 14.1], [8.444, 0.947, 10.24], [8.08, 2.36, 7.668], [3.889, 6.784, 10.211], [9.239, 5.241, 11.294], [8.506, 6.544, 11.932], [10.437, 7.407, 7.426], [5.703, 4.599, 11.762], [5.292, 5.45, 5.894], [2.692, 6.386, 6.245], [2.481, 0.557, 9.285], [8.342, 5.941, 8.854], [4.138, 7.198, 11.794], [9.613, 5.513, 9.729], [0.071, 2.704, 6.586], [8.96, 0.892, 5.61], [2.007, 4.16, 9.847], [1.403, 8.334, 10.195], [0.142, 4.865, 11.912], [8.712, 7.945, 12.786], [9.948, 10.167, 6.077], [8.339, 5.241, 7.413], [8.464, 3.611, 5.395], [7.486, 1.572, 9.045], [8.65, 9.273, 11.832], [1.719, 8.298, 11.786], [8.015, 4.485, 17.989], [4.161, 2.634, 6.579], [5.199, 0.071, 7.728], [8.218, 5.172, 5.794], [0.951, 0.298, 6.075], [2.693, 2.35, 5.908], [10.4, 7.28, 5.795], [2.547, 5.174, 7.338], [3.906, 0.121, 8.706], [10.326, 8.272, 9.866], [8.208, 7.57, 8.695], [5.4, 6.366, 7.261], [3.919, 6.022, 5.211], [6.625, 0.3, 8.436], [1.715, 1.569, 8.236], [2.586, 1.043, 10.826], [4.995, 1.237, 6.602], [9.597, 8.398, 8.426], [3.162, 4.442, 8.666], [3.12, 7.67, 7.139], [1.366, 6.71, 5.393], [2.613, 7.146, 12.556], [5.459, 8.001, 18.228], [1.847, 9.755, 23.785], [1.848, 6.257, 23.789], [2.863, 4.423, 17.853], [4.097, 4.5, 19.671], [1.846, 2.754, 23.785], [6.669, 9.783, 18.339], [0.175, 6.303, 20.059], [4.022, 1.009, 19.649], [2.89, 6.176, 19.791], [6.225, 1.569, 14.12], [5.397, 6.259, 20.123], [2.677, 1.042, 18.039], [4.252, 4.507, 21.776], [6.827, 6.35, 16.232], [9.502, 4.513, 21.774], [2.998, 8.006, 23.361], [2.887, 9.783, 19.86], [0.172, 9.718, 20.042], [9.506, 8.005, 21.776], [2.66, 8.017, 18.092], [2.994, 1.005, 23.358], [6.773, 1.008, 21.972], [1.455, 6.308, 18.359], [0.412, 9.755, 22.256], [5.663, 6.257, 22.26], [4.035, 8.015, 19.646], [9.315, 8.02, 19.573], [9.499, 1.012, 21.773], [1.527, 4.507, 21.971], [9.538, 9.759, 23.724], [9.536, 2.759, 23.725], [6.809, 9.598, 16.226], [9.54, 6.257, 23.731], [5.402, 2.751, 20.13], [8.153, 6.274, 19.776], [1.51, 9.79, 18.338], [9.324, 4.516, 19.643], [6.777, 4.508, 21.97], [6.748, 4.324, 14.274], [0.17, 2.755, 20.103], [8.136, 9.729, 19.808], [4.248, 1.006, 21.775], [7.099, 6.256, 23.788], [4.289, 9.758, 23.733], [10.188, 7.843, 13.438], [6.683, 2.707, 18.447], [8.244, 1.007, 23.357], [5.394, 9.755, 20.106], [4.289, 6.254, 23.729], [8.248, 8.006, 23.36], [1.532, 8.006, 21.969], [2.995, 4.504, 23.359], [7.096, 2.759, 23.786], [6.779, 8.005, 21.971], [5.659, 2.758, 22.259], [7.098, 9.755, 23.786], [9.275, 0.984, 19.612], [4.102, 4.409, 14.951], [5.66, 9.756, 22.26], [2.871, 2.807, 19.839], [1.634, 9.997, 16.163], [0.409, 2.757, 22.256], [8.167, 2.763, 19.855], [8.246, 4.507, 23.359], [1.523, 1.006, 21.969], [1.411, 2.693, 18.409], [0.411, 6.258, 22.26], [0.184, 1.029, 18.172], [6.65, 6.288, 18.353], [4.254, 8.012, 21.778], [4.286, 2.756, 23.728], [7.878, 8.08, 15.872], [1.64, 2.83, 16.103], [5.513, 4.512, 18.247], [1.617, 5.962, 16.216], [5.445, 1.008, 18.237], [8.603, 0.99, 13.12], [2.273, 1.109, 15.426], [9.262, 9.315, 15.526], [5.397, 2.752, 15.048], [9.396, 6.656, 15.772], [7.95, 1.003, 17.986], [0.25, 4.494, 18.18], [6.615, 2.754, 16.374], [2.324, 7.053, 9.768], [8.068, 0.927, 15.205], [0.636, 8.0, 15.294], [9.188, 2.762, 15.494], [5.684, 5.809, 13.563], [8.461, 4.644, 15.82], [7.985, 8.024, 17.92], [7.49, 7.788, 13.898], [1.918, 0.872, 13.613], [0.201, 8.002, 18.018], [2.606, 4.453, 16.035]]}, "structure_after_r2SCAN": {"cell_angstrom": [10.5, 10.5, 29.0], "elements": "O Si O Si O O O Si Si Si Si O O O O O O O Si O O O O O O O O Si Si O O O Si Si Si Si O O O O O Si O Si Si O O Si O O O Si Si Si O O Si O O O O O O O O O O Si Si O O Si O O O O Hf O Hf O Hf O O O O O O O Hf O O O O Hf O Hf Hf Hf Hf Hf O O O O O O O O Hf Hf O O O O O O O O Hf Hf O O Hf O Hf O O Hf O Hf O Hf O O Hf O Hf O Hf Hf O Hf O O Ti O O O O O Ti O Ti O O O O O Ce Ce O Ce Ce O O O O Ti", "tags": "111000110111011110001100110111010010110011110001111000000001000001000001122112111111121221121221221122221211112111222112122222222112112122121122111111111111111111111111", "positions_angstrom": [[8.206, 3.921, 11.37], [1.604, 1.346, 12.0], [6.52, 2.721, 9.767], [8.991, 2.382, 6.314], [5.299, 9.043, 7.213], [9.316, 6.219, 5.228], [4.019, 1.682, 15.134], [9.101, 0.392, 11.511], [4.609, 7.704, 7.796], [1.598, 4.359, 11.42], [6.75, 4.101, 10.619], [1.733, 9.637, 9.278], [9.418, 9.768, 7.576], [0.212, 0.712, 11.431], [7.024, 5.365, 9.612], [2.368, 5.582, 12.167], [4.22, 5.309, 9.541], [3.86, 3.095, 8.102], [1.38, 1.75, 6.673], [6.755, 5.609, 5.221], [1.768, 2.958, 12.196], [4.798, 7.827, 9.383], [10.026, 8.776, 5.227], [5.055, 3.831, 5.962], [2.697, 7.497, 14.026], [8.494, 1.014, 10.121], [8.08, 2.36, 7.668], [3.921, 6.758, 10.181], [9.231, 5.154, 11.204], [8.486, 6.495, 11.75], [10.437, 7.407, 7.426], [5.679, 4.603, 11.728], [5.292, 5.45, 5.894], [2.692, 6.386, 6.245], [2.484, 0.555, 9.257], [8.342, 5.941, 8.854], [4.183, 7.129, 11.764], [9.637, 5.441, 9.659], [0.071, 2.704, 6.586], [8.96, 0.892, 5.61], [2.001, 4.17, 9.841], [1.444, 8.334, 10.147], [0.094, 4.756, 11.894], [8.716, 7.951, 12.476], [9.948, 10.167, 6.077], [8.339, 5.241, 7.413], [8.464, 3.611, 5.395], [7.457, 1.599, 9.002], [8.64, 9.302, 11.57], [1.833, 8.362, 11.722], [7.939, 4.43, 17.516], [4.161, 2.634, 6.579], [5.199, 0.071, 7.728], [8.218, 5.172, 5.794], [0.951, 0.298, 6.075], [2.693, 2.35, 5.908], [10.4, 7.28, 5.795], [2.547, 5.174, 7.338], [3.906, 0.121, 8.706], [10.363, 8.227, 9.85], [8.208, 7.57, 8.695], [5.4, 6.366, 7.261], [3.919, 6.022, 5.211], [6.625, 0.3, 8.436], [1.715, 1.569, 8.236], [2.646, 1.061, 10.779], [4.995, 1.237, 6.602], [9.597, 8.398, 8.426], [3.162, 4.442, 8.666], [3.12, 7.67, 7.139], [1.366, 6.71, 5.393], [2.664, 7.17, 12.493], [5.397, 7.908, 17.74], [1.814, 9.658, 23.283], [1.815, 6.16, 23.287], [2.787, 4.388, 17.415], [4.056, 4.404, 19.177], [1.813, 2.657, 23.283], [6.608, 9.681, 17.902], [0.129, 6.195, 19.558], [3.986, 0.93, 19.147], [2.846, 6.076, 19.347], [6.219, 1.523, 13.624], [5.36, 6.153, 19.604], [2.645, 0.972, 17.464], [4.22, 4.41, 21.273], [6.673, 6.366, 15.698], [9.469, 4.416, 21.272], [2.965, 7.909, 22.858], [2.858, 9.713, 19.349], [0.123, 9.617, 19.559], [9.473, 7.908, 21.274], [2.598, 7.887, 17.622], [2.962, 0.908, 22.856], [6.74, 0.911, 21.47], [1.423, 6.185, 17.91], [0.379, 9.658, 21.754], [5.63, 6.16, 21.758], [3.984, 7.911, 19.155], [9.267, 7.916, 19.103], [9.466, 0.914, 21.271], [1.494, 4.41, 21.469], [9.506, 9.662, 23.222], [9.504, 2.662, 23.223], [6.752, 9.533, 15.801], [9.507, 6.16, 23.229], [5.354, 2.665, 19.624], [8.094, 6.184, 19.306], [1.455, 9.682, 17.893], [9.256, 4.425, 19.161], [6.744, 4.411, 21.467], [6.888, 4.304, 14.01], [0.118, 2.675, 19.608], [8.095, 9.627, 19.339], [4.216, 0.909, 21.273], [7.066, 6.159, 23.286], [4.256, 9.661, 23.231], [10.188, 7.85, 13.119], [6.638, 2.622, 17.958], [8.211, 0.91, 22.855], [5.347, 9.661, 19.614], [4.256, 6.157, 23.226], [8.216, 7.909, 22.857], [1.499, 7.909, 21.467], [2.962, 4.407, 22.857], [7.063, 2.662, 23.284], [6.746, 7.908, 21.469], [5.626, 2.661, 21.757], [7.065, 9.658, 23.284], [9.235, 0.887, 19.134], [4.174, 4.481, 14.602], [5.627, 9.659, 21.758], [2.823, 2.7, 19.329], [1.614, 9.845, 15.796], [0.377, 2.66, 21.754], [8.118, 2.67, 19.357], [8.214, 4.41, 22.857], [1.491, 0.909, 21.466], [1.343, 2.619, 17.932], [0.379, 6.161, 21.757], [0.156, 0.934, 17.706], [6.588, 6.184, 17.869], [4.221, 7.915, 21.276], [4.253, 2.659, 23.226], [7.864, 8.024, 15.486], [1.621, 2.767, 15.701], [5.446, 4.408, 17.716], [1.514, 5.8, 15.742], [5.407, 0.914, 17.746], [8.68, 0.975, 12.942], [2.384, 1.048, 15.26], [9.229, 9.284, 15.206], [5.482, 2.742, 14.544], [9.312, 6.598, 15.387], [7.913, 0.889, 17.522], [0.148, 4.39, 17.662], [6.664, 2.587, 15.906], [2.359, 7.042, 9.738], [8.023, 0.82, 14.943], [0.642, 7.981, 14.988], [9.294, 2.642, 15.244], [5.783, 5.891, 13.527], [8.68, 4.516, 15.426], [7.921, 7.912, 17.471], [7.455, 7.851, 13.548], [1.94, 0.78, 13.479], [0.152, 7.908, 17.535], [2.601, 4.378, 15.579]]}, "run_times": ["melt and quench of 2 cells with the learned potential PET-MAD, 64 runs (168 atoms): 2,435 to 5,540 s each on 4 vCPUs (AMD EPYC, Intel Xeon).", "r²SCAN relaxation, 128 runs (168 atoms): 388 to 6,854 s each on 16 vCPUs (AMD EPYC, Intel Xeon).", "HSE06 single point, 3 runs (168 atoms): 588 to 840 s each on 16 vCPUs (AMD EPYC)."]}